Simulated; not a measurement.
{"formula": "CaLa5Te6", "space_group": "C2/m", "property": "surface energy and work function", "of": {"face": "(0 0 1)", "terminations": ["CaLa2, with 3 Te at 1.83 Å beneath it as cut", "3 Te, with 3 La at 1.89 Å beneath it as cut"]}, "method": {"name": "r²SCAN+rVV10 on a slab", "program": "dft", "known_error": "In our r²SCAN tests, work functions were 0.2 eV too low on average and up to 0.7 (37 faces of 16 crystals), and five elements' mean surface energies within 21% of measurement; compounds' are untested."}, "notes": ["The surface stress is rough: in our test on one face of a metal, it went from 0.8 to 1.9 N/m with the mesh and the thickness.", "The slab's two sides differ, so its energy and stress are their means, and any pair of numbers is in the order of the terminations.", "The slab is bare and stoichiometric. A learned potential (PET-OMat) chose its cut and starting positions, from which r²SCAN+rVV10 relaxed it, with its middle held. A reconstruction may have been missed, and no other thickness was tried.", "The values leave out spin–orbit coupling."], "structure": {"cell": {"a": 7.899, "b": 13.649, "c": 7.884, "beta": 109.42}, "sites": [["Ca", "2a", 0, 0, 0], ["La", "2d", 0, 0.5, 0.5], ["La", "4g", 0, 0.3339, 0], ["La", "4h", 0, 0.1692, 0.5], ["Te", "4i", 0.2433, 0, 0.7531], ["Te", "8j", 0.2442, 0.1628, 0.2449]], "relaxed_in": "r²SCAN+rVV10", "starting_structure": "a calculated one from the Alexandria database", "slab": {"atoms": 24, "thickness_A": 14.9, "surface_cell": {"a": 7.88, "b": 7.88, "gamma": 119.9}}}, "values": {"mean_surface_energy_J_per_m2": 1.14, "work_function_eV": [3.26, 5.06], "mean_tensile_surface_stress_averaged_over_directions_N_per_m": 0.1, "outer_atoms_move_out_from_slab_middle_A": [{"La": -0.16, "Ca": -0.06}, {"Te": -0.04}]}, "ground_state": {"method": "r²SCAN+rVV10", "program": "dft", "energy_above_hull_meV_per_atom": 17, "magnetic_order": "none"}, "notes_on_the_results": {"notes": ["The cut breaks 11.1 La–Te (3.23 Å) and 5.6 Ca–Te (3.15 to 3.16 Å) bonds per nm², for the two new faces together.", "Another cut of this face gives 1.08 J/m²."]}, "run_times": {"this_property": ["The learned potential PET-OMat, first guess at the structure, which DFT may not use (12 atoms): 8 s on 4 vCPUs (AMD EPYC).", "The learned potential PET-OMat, screening and relaxations of candidate slabs, 3 runs (at most 112 atoms): from 37 s (1 face) to 4.7 min (17 faces) on 16 vCPUs (AMD EPYC), summing to 6.2 min.", "r²SCAN+rVV10 relaxation in a fixed cell, 4 runs (cell with vacuum): from 39 s (24 atoms, 25 k-points, 6 steps) to 3.1 min (48 atoms, 12 k-points, 5 steps) on 16 vCPUs, summing to 7.4 min.", "r²SCAN+rVV10 single point, 8 runs: from 32 s (24 atoms, 49 k-points, cell with vacuum) to 5.9 min (48 atoms, 28 k-points, cell with vacuum) on 16 vCPUs, summing to 18 min.", "Together these used 8.6 vCPU-hours.", "These runs were for 4 cuts of its faces together."]}}